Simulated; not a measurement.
{"fragment": "SiH3I", "formula": "SiH3I", "face": "Cu(111)", "about": "Part of a network of reactions for the thermal atomic layer deposition of Cu on itself. The slab was cut from the crystal at rev-vdW-DF2's lattice (a = 3.608 Å), and is 6.2 Å thick, with its lowest 50% of atoms held. In rev-vdW-DF2's tests of this slab with Cl, CO and an adatom, a finer k-mesh than the energies' moved an energy of adsorption by up to 0.02 eV (1.4%), a wider cell (where the site was the same) by 0.03 eV (2.2%), and more held layers by 0.04 eV (3.0%), where the percentages are of those energies' mean size.", "method": "Plane-wave PAW DFT. rev-vdW-DF2 made the structures and vibrations, from starts that learned potentials proposed, and r²SCAN+rVV10, optB88-vdW and RPBE are single points on those structures. optB88-vdW is close kin to rev-vdW-DF2, so their agreement shows little, and RPBE has no dispersion, so it binds large fragments too weakly. A star marks what is adsorbed. Each fragment is alone in its cell on a clean face, where a film that grows is crowded and rough. Energies are electronic, with no zero-point energy unless they say so. The slab is Cu64, with its lowest 32 atoms held, in a cell of 0.90 nm² by 25 Å, with a dipole correction. Its k-mesh is 2×2 shifted for structures and 4×4 shifted for energies, which are extrapolated from a Gaussian smearing of 0.2 eV. Each energy had a search for lower electronic states. rev-vdW-DF2's also tested for a magnet, and the other methods have spin only where it found one. Free molecules and solids were relaxed in rev-vdW-DF2 too, in cells and meshes of their own, and each method has one cutoff for them and the slab. Atoms count as bonded within 1.22 times the sum of their covalent radii plus 0.1 Å, and hollows of different stacking aren't told apart. Wavenumbers are with the slab held still, so by the reduced mass the stretch of a bond to one of its atoms is too low, by up to about half where that atom is much the lighter.", "search": "The learned potential PET-MAD relaxed 40 starts, which were made by bringing the free molecule down onto the face, and as that could put its centre on the slab, 24 more that were docked. It then tried 16 changes to the lowest. Another learned potential relaxed 96 more starts. DFT relaxed 4 of the proposed structures.", "known_errors": ["Against 9 binding energies of H, O and small molecules on Ru, Rh and Ir, derived from measurements, the mean absolute error was 0.33 eV (29% of the mean size) in rev-vdW-DF2, 0.49 (43%) in r²SCAN+rVV10, 0.33 (29%) in optB88-vdW and 0.29 (25%) in RPBE. In rev-vdW-DF2, all of them were too strong. RPBE's error is mostly that of NH₃ and two alkanes, which it binds too weakly or not at all. In rev-vdW-DF2, 7 differences between them of over 0.2 eV (0.61 on average) were 25% off, and 100% had the right sign. So rev-vdW-DF2 missed our pass mark (0.2 eV and 25%, with differences under 50% off and 85% right in sign). Trends between faces are barely tested. No measured case had a halogen, a precursor or a large ligand, or was on Mo or a compound.", "A random 75 early fragments were searched again, about three times as hard and from another seed. In rev-vdW-DF2 that found a state over 0.1 eV lower (3% of a mean formation energy) in 6 of them, by at most 0.8 eV. The larger ones among them had had about 50 to 65 starts on PET-MAD, where later ones have 112."], "first_starts_that_became_something_else_on_PET-MAD": {"SiH3* + I*": 2, "SiH2* + H* + I*": 2}, "adsorption_energy_eV": {"reaction": "SiH3I(g) → SiH3I*", "rev-vdW-DF2": -0.65, "r²SCAN+rVV10": -1.11, "optB88-vdW": -0.52, "RPBE": 0.35, "range": "1.46 eV, 222% of their mean size (0.59 eV without RPBE)", "signs": "differ, but only by RPBE's"}, "formation_energy_eV": {"reaction": "SiH4(g) + HI(g) → SiH3I* + H2(g)", "rev-vdW-DF2": -1.3, "r²SCAN+rVV10": -1.8, "optB88-vdW": -1.19, "RPBE": -0.26, "range": "1.54 eV, 135% of their mean size (0.61 eV without RPBE)", "signs": "agree"}, "desorption": {"about": "Whole, by detailed balance with an ideal gas, assuming that every collision sticks with no barrier, on 15 sites a nm². It may react sooner. The adsorbate's atoms vibrate harmonically on a rigid slab, with imaginary modes and those under 50 cm⁻¹ raised to that, which understates the entropy of what is loosely bound.", "°C": [200, 300, 400], "rev-vdW-DF2_zero_point_change_on_adsorbing_eV": -0.06, "free_energy_of_adsorption_at_10_Pa_eV": {"rev-vdW-DF2": [0.53, 0.79, 1.03], "r²SCAN+rVV10": [0.07, 0.33, 0.57], "optB88-vdW": [0.67, 0.92, 1.17]}, "log10_rate_constant_per_s": {"rev-vdW-DF2": [9.5, 10.7, 11.5], "r²SCAN+rVV10": [4.6, 6.6, 8.0], "optB88-vdW": [10.9, 11.8, 12.5], "range": [6.3, 5.2, 4.5]}, "unbound_at_this_structure_or_too_weakly_bound_for_a_rate_in": ["RPBE"]}, "in_rev-vdW-DF2": {"bonded": "Si to 2 Cu; H to 1 Cu (×2); I to 1 Cu", "bonds_to_the_slab_Å": {"Si1–Cu(s)": [2.32, 2.32], "H2–Cu(s)": [1.65], "H4–Cu(s)": [1.65], "I5–Cu(s)": [2.8]}, "own_bonds_Å": {"Si1–H2": 1.69, "Si1–H3": 1.49, "Si1–H4": 1.69, "Si1–I5": 2.59}, "bader_charge_e": -0.12, "bader_charges_e": {"Si1": 1.8, "H2": -0.46, "H3": -0.61, "H4": -0.46, "I5": -0.39}, "work_function_eV": {"clean": 5.02, "with_it": 4.66}, "d_band_centre_of_the_bonded_atoms_when_clean_eV": -2.44, "largest_move_of_a_slab_atom_Å": 0.08, "wavenumbers_cm-1": "27 33 58 164 214 260 442 509 589 640 986 1028 1325 1384 2136", "poses_and_their_eV_above_it_on_the_structures_mesh": [["Si to 2 Cu; H to 1 Cu (×2); I to 1 Cu", 0.0], ["I to 1 Cu", 0.21], ["Si to 3 Cu; H to 1 Cu (×3)", 0.27]], "structure_Å": "Si1 0.00 0.00 1.95; H2 0.87 1.42 1.66; H3 -0.76 0.44 3.15; H4 -0.79 -1.46 1.66; I5 2.12 -1.22 2.82; Cu(s) 0.61 1.18 0.05; Cu(s) -0.72 -1.12 0.05; Cu(s) 1.93 -1.12 0.03"}, "run_times": ["a search for a fragment's poses with the learned potential PET-MAD (69 atoms): 284 s on 16 vCPUs (Intel Xeon).", "relaxations with a learned potential, and not DFT (69 atoms): 10 s on one shared H100.", "rev-vdW-DF2 relaxation of a slab, 5 runs (64 to 69 atoms): 33 to 347 s each on 16 vCPUs (AMD EPYC, Intel Xeon).", "rev-vdW-DF2 single point on a slab, with a search for lower electronic states, 3 runs (64 to 69 atoms): 22 to 346 s each on 16 vCPUs (AMD EPYC).", "r²SCAN+rVV10 single point on a slab, with a search for lower electronic states, 2 runs (64 to 69 atoms): 210 to 288 s each on 16 vCPUs (AMD EPYC).", "optB88-vdW single point on a slab, with a search for lower electronic states, 2 runs (64 to 69 atoms): 73 to 161 s each on 16 vCPUs (Intel Xeon).", "RPBE single point on a slab, with a search for lower electronic states, 2 runs (64 to 69 atoms): 50 to 219 s each on 16 vCPUs (AMD EPYC, Intel Xeon).", "rev-vdW-DF2 force constants of an adsorbate by finite differences in the DFT code (69 atoms): 317 s on 16 vCPUs (AMD EPYC)."]}